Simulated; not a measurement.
{"subject": "Diffusion of one Co adatom on Cu(111) with Ru in a quarter of its top layer", "series": ["Adatoms on Cu(111) with Ru in a quarter of its top layer, in which the adatom changes", "Co adatoms on Cu(111), with a solute in a quarter of its top layer, in which the solute changes"], "substrate": "The cell has Cu₆₀Ru₄ and one adatom, in 10.08 × 10.08 Å at 60°, and is 21.7 Å high. It was cut from the fcc crystal (a = 3.564 Å in PBEsol), with close-packed rows along x, and its lowest 32 atoms are held. The added element's arrangement is a chosen model, p(2×2), and wasn't compared with others, such as mixed, clustered or misfitted ones. The clean slab was relaxed in each semilocal method, also from one random shake, which found nothing lower by over 0.02 eV. No other reconstruction was tried, whatever the real face does.", "method": {"PBEsol": "Plane-wave PAW in the DFT code, with a cutoff of 420 eV (the middle of a smooth one), 3 × 3 k-points centred on Γ, Gaussian smearing of 0.15 eV extrapolated to zero, and a dipole correction. Spin is collinear, with a free moment. Each site and saddle is converged to 0.03 eV/Å on DFT's own forces, and each saddle's DFT curvature along its path is negative or nearly zero, unless a doubt says otherwise. Forces had an SCF tolerance of 1e-6 eV an atom, which is looser than the default. Each energy had the default, and the program's search for lower electronic states. In a magnetic slab that search keeps the order of the slab's moments.", "r²SCAN+rVV10": "Converged in the same way at its own lattice constant (-0.1%), with a cutoff of 510 eV. Its points began at PBEsol's, and it had no search of its own for other sites or paths.", "RPBE": "Converged in the same way at its own lattice constant (+3.1%), with a cutoff of 420 eV. Its points began at PBEsol's, and it had no search of its own for other sites or paths.", "search": "The learned potential PET-OMat-S v1.0.0, corrected to this case's 16 PBEsol points, proposed the structures. From 10 unlike places it found 2 sites and traced 4 paths between sites, and 6 exchanges with one surface atom, of which DFT followed the lowest if it came within about 0.6 eV of the hops. Every energy here is DFT's, but which sites a saddle joins, and the stability of each point in other directions, rest on that corrected potential. An exchange that DFT didn't follow can still end far below the adatom's lowest site.", "left_out": "The energies have no zero-point or thermal part, and no spin–orbit coupling. The cell is neutral, and the surface has no defects but those named."}, "known_errors": ["No measurement on a strained, capped, alloyed or partly covered metal was compared. Against 87 measured barriers on flat faces, mostly of metals, r²SCAN+rVV10's median error is 26% (0.08 eV), more often too high than too low, which misses our mark of 20%. Between cases that share an adatom or a substrate and differ by over 0.1 eV, it has the right order in 169 of 186 pairs, with a mean error of 47% of the mean difference. The measurements have errors too, and those of different laboratories sometimes differ severalfold. On the 67 that all three have, the median errors are 25% in r²SCAN+rVV10, 26% in PBEsol and 19% in RPBE.", "Against 26 measured adsorption energies of metal atoms, nearly all on metals, r²SCAN+rVV10's median error is 26% (0.53 eV; always guessing the measured median gives 15%), and it binds too strongly in 21. That misses our mark of 10%.", "A harder search from other starts, begun on another potential, was made for 24 random cases of this sort. It changed none of 31 barriers by over 0.03 eV, and 2 more had a value in only one of the searches. Rearranged structures are only met by chance, and it met one over 0.1 eV below the usual search's lowest in 1 of those cases. In one its lowest site was 1.6 eV (20%) higher.", "In 15 random cases on flat metals, two more layers with a finer k-mesh and more vacuum changed barriers by a mean of 0.01 eV (2% of their mean size) and at most 0.03 eV, and adsorption energies by a mean of 0.04 eV (1% or less of their mean size) and at most 0.14 eV. In 1 case the larger cell gave no barrier. In one more the two cells' lowest sites were unlike structures, 2.8 eV apart.", "In 11 random cases on flat metals, a wider cell changed barriers by a mean of 0.01 eV (3% of their mean size) and at most 0.07 eV, and adsorption energies by a mean of 0.04 eV (1% of their mean size) and at most 0.11 eV. In one more the two cells' lowest sites were unlike structures, 1.1 eV apart."], "meanings": "An adsorption energy is from the clean slab and the free atom, and is negative where the atom binds. A barrier for hopping is the highest saddle on the lowest route that was found from the adatom's lowest site to a copy of it, less that site's energy. A structure counts as rearranged, and not as a site, if an atom of the slab has left its place, or if the adatom lies over 2 Å below where it would touch the slab from above (by covalent radii).", "doubts": ["Some of these results are doubtful; see the notes after them."], "energies_eV": {"barrier for hopping, in the easiest direction": {"PBEsol": 0.638, "r²SCAN+rVV10": 0.323, "RPBE": 0.652}, "adsorption energy": {"PBEsol": -4.082, "r²SCAN+rVV10": -3.521, "RPBE": -3.049}}, "agreement_between_methods": ["The barrier for hopping spans 0.329 eV among these 3 methods, or 61% of their mean size.", "The adsorption energy spans 1.033 eV among these 3 methods, or 29% of their mean size.", "They agree on the sign of each energy that more than one of them gives."], "rates_per_second": {"about": "At 25, 100, 250 and 400 °C, for crossing one copy of that saddle from the site that its barrier counts from, by transition-state theory with no tunnelling or recrossing. Every method takes PBEsol's prefactors, which treat the adatom alone, on a held slab, as a quantum harmonic oscillator. The prefactors haven't been checked against measurements, and an error of 0.1 eV in a barrier changes a rate 49-fold at 25 °C and 5.6-fold at 400 °C.", "hopping, in the easiest direction": {"prefactor": "2.6e12, 2.6e12, 2.5e12, 2.5e12 (from vibrations of 2.5, 3.7 and 7.3 THz at the site, and 4.1 and 6.5 THz across the saddle)", "PBEsol": "4.2e1, 6.2e3, 1.8e6, 4.2e7", "r²SCAN+rVV10": "8.9e6, 1.1e8, 2.0e9, 9.7e9", "RPBE": "2.4e1, 4.0e3, 1.3e6, 3.3e7", "fastest_over_slowest": "3.6e5, 2.8e4, 1.5e3, 2.9e2"}}, "routes_in_PBEsol": {"barrier for hopping, in the easiest direction": "Routes of this height span the whole plane. On the corrected potential one of them has 3 moves, of 1.2, 2.9 and 1.2 Å, and advances by (2.5, -4.4) Å."}, "sites_and_saddles_in_PBEsol": {"lowest site": {"place": "0.2 Å from an hcp hollow (above an atom of the second layer)", "nearest_neighbours_A": "1 Ru at 2.19, 2 Cu at 2.38", "height_over_the_clean_slab's_outermost_atom_A": 1.77, "most_displaced_atom_of_the_slab": "Cu, by 0.05 Å", "adatom's_Bader_charge_e": 0.2, "adatom's_Hirshfeld_moment_muB": 2.1, "cell's_moment_muB": 3.69, "change_in_the_work_function_eV": -0.54, "atoms_around_the_adatom_A": "Co 0.00 0.00 0.00; Ru 1.09 0.63 -1.79; Cu -1.50 0.61 -1.75; Cu -0.22 -1.61 -1.75; Cu -0.20 2.80 -1.73; Cu 2.32 -1.57 -1.73; Cu -2.72 -1.57 -1.75; Cu -0.20 -0.12 -3.85; Cu 2.31 2.80 -1.77; Cu 3.58 0.60 -1.77"}, "saddle of the hop": {"energy_over_the_lowest_site_eV": 0.638, "place": "0.4 Å from an hcp hollow (above an atom of the second layer)", "nearest_neighbours_A": "1 Cu at 2.22, 2 Cu at 2.35", "height_over_the_clean_slab's_outermost_atom_A": 1.56, "most_displaced_atom_of_the_slab": "Cu, by 0.30 Å", "adatom's_Bader_charge_e": 0.21, "adatom's_Hirshfeld_moment_muB": 1.98, "cell's_moment_muB": 2.34, "change_in_the_work_function_eV": -0.45, "adatom's_rough_share_of_the_motion_along_the_path": 0.72, "atoms_around_the_adatom_A": "Co 0.00 0.00 0.00; Cu 0.00 -1.33 -1.77; Cu -1.30 1.16 -1.57; Cu 1.30 1.16 -1.58; Ru -2.45 -1.07 -1.50; Ru 2.45 -1.07 -1.50; Cu 0.00 0.35 -3.63; Ru 0.00 3.31 -1.57; Cu 1.29 -3.33 -1.56; Cu -1.29 -3.33 -1.57"}, "other site 1": {"energy_over_the_lowest_site_eV": 0.018, "place": "0.2 Å from an fcc hollow (above no atom of the second layer)", "nearest_neighbours_A": "1 Ru at 2.19, 1 Cu at 2.38, 1 Cu at 2.39", "height_over_the_clean_slab's_outermost_atom_A": 1.76, "most_displaced_atom_of_the_slab": "Cu, by 0.05 Å", "adatom's_Bader_charge_e": 0.2, "adatom's_Hirshfeld_moment_muB": 2.1, "cell's_moment_muB": 4.31, "change_in_the_work_function_eV": -0.54, "atoms_around_the_adatom_A": "Co 0.00 0.00 0.00; Ru 1.09 -0.62 -1.79; Cu -1.50 -0.63 -1.74; Cu -0.20 1.62 -1.74; Cu -0.21 -2.78 -1.71; Cu 2.31 1.58 -1.71; Cu -2.73 1.59 -1.75; Cu 2.34 -2.78 -1.76; Cu 3.59 -0.62 -1.76; Cu -0.20 -1.34 -3.85; Cu 1.07 0.86 -3.85; Cu -1.45 0.85 -3.82"}}, "clean_surface": {"work_function_eV": {"PBEsol": 5.05, "r²SCAN+rVV10": 4.98, "RPBE": 4.72}, "top_layer's_d_band_centre_from_the_Fermi_level_eV": {"PBEsol": {"Cu": -2.46, "Ru": -1.03}}, "largest_Hirshfeld_moment_of_an_atom_muB": {"PBEsol": 0.0, "r²SCAN+rVV10": 1.51, "RPBE": 1.06}}, "free_atom": {"moment_muB": {"PBEsol": 3.0, "r²SCAN+rVV10": 3.0, "RPBE": 3.0}}, "notes_on_the_results": {"doubts": ["For the other site 1, the program warned in r²SCAN+rVV10 that it couldn't confirm the electronic state as the lowest.", "The clean slab is magnetic in r²SCAN+rVV10 (up to 1.51 μB on an atom) and RPBE (up to 1.06 μB on an atom), but not in PBEsol. That magnetism may be an error of the functional, which its values then carry."]}, "run_times": ["r²SCAN+rVV10 relaxation of a bulk metal in the DFT code (1 atoms): 8 s on 8 vCPUs (AMD EPYC).", "r²SCAN+rVV10 relaxation of a clean slab (64 atoms): 761 s on 16 vCPUs (AMD EPYC).", "PBEsol relaxation of a bulk metal in the DFT code (1 atoms): 7 s on 8 vCPUs (AMD EPYC).", "PBEsol relaxation of a clean slab, 2 runs (64 atoms): 64 to 270 s each on 16 vCPUs (AMD EPYC).", "search for sites and paths on the learned potential PET-OMat-S v1.0.0 (65 atoms): 138 s on 8 vCPUs (Intel Xeon).", "PBEsol single points that steer the search in the DFT code, 6 runs (65 atoms): 194 to 268 s each on 16 vCPUs (AMD EPYC, Intel Xeon).", "search for sites and paths on the learned potential PET-OMat-S v1.0.0, corrected to the DFT points so far, 2 runs (65 atoms): 244 to 369 s each on 8 vCPUs (AMD EPYC, Intel Xeon).", "PBEsol points that settle a minimum, and its search for lower states, in the DFT code, 2 runs (65 atoms): 315 to 387 s each on 16 vCPUs (AMD EPYC).", "PBEsol points that settle a saddle, and its search for lower states, in the DFT code (65 atoms): 619 s on 16 vCPUs (AMD EPYC).", "PBEsol single point of a clean slab, with the search for lower states, in the DFT code (64 atoms): 280 s on 16 vCPUs (AMD EPYC).", "PBEsol states of a free atom in the DFT code (1 atoms): 26 s on 8 vCPUs (AMD EPYC).", "PBEsol single points for the adatom's vibrations in the DFT code, 2 runs (65 atoms): 409 to 811 s each on 16 vCPUs (AMD EPYC, Intel Xeon).", "r²SCAN+rVV10 single point of a clean slab, with the search for lower states, in the DFT code (64 atoms): 2,957 s on 16 vCPUs (Intel Xeon).", "r²SCAN+rVV10 states of a free atom in the DFT code (1 atoms): 152 s on 8 vCPUs (AMD EPYC).", "r²SCAN+rVV10 points that settle a minimum, and its search for lower states, in the DFT code, 2 runs (65 atoms): 2,227 to 6,025 s each on 16 vCPUs (AMD EPYC, Intel Xeon).", "r²SCAN+rVV10 points that settle a saddle, and its search for lower states, in the DFT code (65 atoms): 7,915 s on 16 vCPUs (Intel Xeon).", "RPBE relaxation of a bulk metal in the DFT code (1 atoms): 6 s on 8 vCPUs (AMD EPYC).", "RPBE relaxation of a clean slab, 2 runs (64 atoms): 58 to 829 s each on 16 vCPUs (AMD EPYC).", "RPBE single point of a clean slab, with the search for lower states, in the DFT code (64 atoms): 808 s on 16 vCPUs (AMD EPYC).", "RPBE states of a free atom in the DFT code (1 atoms): 30 s on 8 vCPUs (AMD EPYC).", "RPBE points that settle a minimum, and its search for lower states, in the DFT code, 2 runs (65 atoms): 1,982 to 2,207 s each on 16 vCPUs (Intel Xeon).", "RPBE points that settle a saddle, and its search for lower states, in the DFT code (65 atoms): 1,555 s on 16 vCPUs (Intel Xeon)."]}